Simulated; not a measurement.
{"formula": "CuAl2", "space_group": "I4/mcm", "property": "the elastic constants, and the bulk, shear and Young's moduli", "method": {"name": "small strains, starting from the crystal as relaxed in r²SCAN+rVV10", "program": "our DFT code", "run_in": "r²SCAN+rVV10", "as_run": ["Our DFT code strained the relaxed crystal, in r²SCAN+rVV10."], "in_general": "The cell is strained slightly along each independent direction, its atoms are relaxed, and the elastic constants are read from the stresses, in the ground state's own method and magnetic order. The moduli are Hill's means for a dense polycrystal at 0 K. They say how a perfect crystal gives at first, and nothing of when it yields or breaks. Our DFT code, VASP or ABINIT gives the forces and stresses, and our own scripts fit the constants to them. Outside our DFT code they also relax the atoms, and they correct VASP's stress for its cutoff."}, "notes": ["Our DFT code strained the relaxed crystal, in r²SCAN+rVV10."], "structure": {"cell": {"a": 5.986, "c": 4.793}, "sites": [["Cu", "4a", 0, 0, 0.25], ["Al", "8h", 0.1593, 0.6593, 0]], "relaxed_in": "r²SCAN+rVV10", "starting_structure": "a measured one from the Crystallography Open Database"}, "values": {"bulk_modulus_in_GPa": 117, "shear_modulus_in_GPa": 45, "Young's_modulus_in_GPa": 119}, "notes_on_the_results": {"notes": ["Elastic constants in GPa (atoms relaxed under strains of about 2%, x along a and y in the plane of a and b): C₁₁ = 200, C₁₂ = 82.6, C₁₃ = 68.7, C₃₃ = 210, C₄₄ = 29.7, C₆₆ = 48.8.", "A polycrystal, by Hill's mean: bulk modulus 117 GPa, shear modulus 44.8 GPa, Young's modulus 119 GPa, Poisson's ratio 0.33."]}, "run_times": {"this_calculation": ["Our DFT code, r²SCAN+rVV10 relaxation in a fixed cell for the elastic constants, 4 runs (6 atoms, 14×14×14 k-mesh): from 15 s (3 steps) to 59 s (4 steps) on 16 vCPUs (AMD EPYC), summing to 2.3 min."]}}